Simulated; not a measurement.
{"formula": "C11H10BrF3N2O3S", "space_group": "P-1", "property": "electric field gradients and quadrupole couplings", "method": {"name": "r²SCAN+rVV10", "program": "dft", "known_error": "In our tests on 74 crystals, 83 quadrupole couplings of various elements lay typically 10% from the measured ones, and within 25% four times in five, though small ones can be far off."}, "notes": ["The gradients are for atoms at rest. Vzz is the tensor's principal value of largest size. A coupling is the size of eQVzz/h, for the isotope's tabulated quadrupole moment Q (Stone, IAEA, INDC(NDS)-0833, 2021). A site's number counts its element's sites in the structure's order.", "Our tests had no ²H, and no ¹⁴N in a molecule. Where water or a CH₃, NH₃ or NH₄ group turns, a measured coupling is an average, and can be far smaller.", "The remaining notes are on the crystal's structure and ground state.", "In a crystal of molecules, the gap in r²SCAN+rVV10 was typically 35 to 45% narrower than by G₀W₀ in our tests."], "caution": "Some of these results are doubtful; see the notes after them.", "structure": {"cell": {"a": 6.691, "b": 10.369, "c": 10.586, "alpha": 98.01, "beta": 102.77, "gamma": 103.43}, "sites": [["C", "2i", -0.007, 0.1315, 0.3034], ["C", "2i", 0.0207, 0.8269, 0.8167], ["C", "2i", 0.054, 0.3096, 0.182], ["C", "2i", 0.0851, 0.2271, 0.4195], ["C", "2i", 0.1422, 0.4008, 0.3013], ["C", "2i", 0.2982, 0.8484, 0.3485], ["C", "2i", 0.3767, 0.5978, 0.8857], ["C", "2i", 0.429, 0.1364, 0.1066], ["C", "2i", 0.4561, 0.6867, 0.0067], ["C", "2i", 0.4443, 0.1789, 0.9895], ["C", "2i", 0.4892, 0.7695, 0.7757], ["H", "2i", 0.0637, 0.9742, 0.6923], ["H", "2i", 0.0437, 0.3454, 0.0899], ["H", "2i", 0.0854, 0.8995, 0.9093], ["H", "2i", 0.1034, 0.2032, 0.5173], ["H", "2i", 0.1993, 0.5087, 0.3073], ["H", "2i", 0.292, 0.4925, 0.8743], ["H", "2i", 0.3496, 0.0332, 0.1082], ["H", "2i", 0.378, 0.1089, 0.8953], ["H", "2i", 0.4374, 0.6514, 0.096], ["H", "2i", 0.4981, 0.7953, 0.6809], ["O", "2i", 0.0672, 0.644, 0.1599], ["O", "2i", 0.0872, 0.8735, 0.1209], ["O", "2i", 0.1149, 0.2141, 0.7289], ["N", "2i", 0.1571, 0.3577, 0.4154], ["N", "2i", 0.3967, 0.6405, 0.7743], ["S", "2i", 0.0564, 0.7794, 0.209], ["Br", "2i", 0.2789, 0.498, 0.593], ["F", "2i", 0.304, 0.7686, 0.4382], ["F", "2i", 0.3019, 0.9717, 0.4099], ["F", "2i", 0.4758, 0.86, 0.3074]], "relaxed_in": "r²SCAN+rVV10", "starting_structure": "a measured one from the Crystallography Open Database"}, "values": {"sites": {"C1": {"Vzz_1e21_V_per_m2": 3.22, "asymmetry": 0.16}, "C2": {"Vzz_1e21_V_per_m2": 4.3, "asymmetry": 0.08}, "C3": {"Vzz_1e21_V_per_m2": 3.2, "asymmetry": 0.16}, "C4": {"Vzz_1e21_V_per_m2": -3.26, "asymmetry": 0.81}, "C5": {"Vzz_1e21_V_per_m2": -3.17, "asymmetry": 0.84}, "C6": {"Vzz_1e21_V_per_m2": -4.21, "asymmetry": 0.02}, "C7": {"Vzz_1e21_V_per_m2": -3.15, "asymmetry": 0.87}, "C8": {"Vzz_1e21_V_per_m2": 3.26, "asymmetry": 0.21}, "C9": {"Vzz_1e21_V_per_m2": 3.24, "asymmetry": 0.12}, "C10": {"Vzz_1e21_V_per_m2": 4.15, "asymmetry": 0.01}, "C11": {"Vzz_1e21_V_per_m2": -2.85, "asymmetry": 0.91}, "H1": {"Vzz_1e21_V_per_m2": 2.75, "asymmetry": 0.06, "isotope": "2H", "quadrupole_coupling_size_MHz": 0.19, "highest_NQR_line_MHz": 0.145}, "H2": {"Vzz_1e21_V_per_m2": 2.78, "asymmetry": 0.04, "isotope": "2H", "quadrupole_coupling_size_MHz": 0.192, "highest_NQR_line_MHz": 0.146}, "H3": {"Vzz_1e21_V_per_m2": 2.84, "asymmetry": 0.02, "isotope": "2H", "quadrupole_coupling_size_MHz": 0.196, "highest_NQR_line_MHz": 0.148}, "H4": {"Vzz_1e21_V_per_m2": 2.63, "asymmetry": 0.08, "isotope": "2H", "quadrupole_coupling_size_MHz": 0.182, "highest_NQR_line_MHz": 0.14}, "H5": {"Vzz_1e21_V_per_m2": 2.77, "asymmetry": 0.07, "isotope": "2H", "quadrupole_coupling_size_MHz": 0.192, "highest_NQR_line_MHz": 0.147}, "H6": {"Vzz_1e21_V_per_m2": 2.72, "asymmetry": 0.09, "isotope": "2H", "quadrupole_coupling_size_MHz": 0.188, "highest_NQR_line_MHz": 0.145}, "H7": {"Vzz_1e21_V_per_m2": 2.71, "asymmetry": 0.07, "isotope": "2H", "quadrupole_coupling_size_MHz": 0.188, "highest_NQR_line_MHz": 0.144}, "H8": {"Vzz_1e21_V_per_m2": 2.87, "asymmetry": 0.04, "isotope": "2H", "quadrupole_coupling_size_MHz": 0.199, "highest_NQR_line_MHz": 0.151}, "H9": {"Vzz_1e21_V_per_m2": 2.87, "asymmetry": 0.06, "isotope": "2H", "quadrupole_coupling_size_MHz": 0.198, "highest_NQR_line_MHz": 0.152}, "H10": {"Vzz_1e21_V_per_m2": 2.79, "asymmetry": 0.08, "isotope": "2H", "quadrupole_coupling_size_MHz": 0.193, "highest_NQR_line_MHz": 0.148}, "O1": {"Vzz_1e21_V_per_m2": 11.6, "asymmetry": 0.37, "isotope": "17O", "quadrupole_coupling_size_MHz": 7.2, "highest_NQR_line_MHz": 2.1}, "O2": {"Vzz_1e21_V_per_m2": 11.7, "asymmetry": 0.34, "isotope": "17O", "quadrupole_coupling_size_MHz": 7.24, "highest_NQR_line_MHz": 2.12}, "O3": {"Vzz_1e21_V_per_m2": 11.7, "asymmetry": 0.36, "isotope": "17O", "quadrupole_coupling_size_MHz": 7.23, "highest_NQR_line_MHz": 2.12}, "N1": {"Vzz_1e21_V_per_m2": -2.18, "asymmetry": 0.2, "isotope": "14N", "quadrupole_coupling_size_MHz": 1.08, "highest_NQR_line_MHz": 0.862}, "N2": {"Vzz_1e21_V_per_m2": -3.0, "asymmetry": 0.1, "isotope": "14N", "quadrupole_coupling_size_MHz": 1.48, "highest_NQR_line_MHz": 1.15}, "S": {"Vzz_1e21_V_per_m2": 3.27, "asymmetry": 0.05, "isotope": "33S", "quadrupole_coupling_size_MHz": 5.5, "highest_NQR_line_MHz": 2.75}, "Br": {"Vzz_1e21_V_per_m2": 125, "asymmetry": 0.04, "Vzz_axis": "towards a neighbouring N", "isotope": "79Br", "quadrupole_coupling_size_MHz": 930, "highest_NQR_line_MHz": 465}, "F1": {"Vzz_1e21_V_per_m2": 27.0, "asymmetry": 0.0}, "F2": {"Vzz_1e21_V_per_m2": 27.2, "asymmetry": 0.03}, "F3": {"Vzz_1e21_V_per_m2": 27.2, "asymmetry": 0.01}}}, "ground_state": {"method": "r²SCAN+rVV10", "program": "dft", "energy_above_hull_meV_per_atom": 330, "magnetic_order": "none"}, "notes_on_the_results": {"notes": ["By Löwdin's projections, Br's p orbital along the axis of Vzz holds 0.90 electrons, and the two across it 1.97 each on average. These counts move charge from anions to cations, so they compare only between sites with like neighbours, and to about 0.03 electron. In our tests such counts followed large changes of a gradient, but not always those of about 10%.", "Where the asymmetry is near 1, Vzz's sign and axis say little."]}, "run_times": {"this_property": ["r²SCAN+rVV10 single point with electric field gradients (62 atoms, 72 k-points): 36 s on 16 vCPUs (AMD EPYC).", "r²SCAN+rVV10 single point (62 atoms, 72 k-points): 70 s on 16 vCPUs (AMD EPYC).", "Together these used 28 vCPU-minutes."]}}